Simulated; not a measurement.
{"material": "amorphous SiO₂/largely crystalline HfO₂ with an oxide layer of 75% Gd and 25% Li", "family": "dipole layers between amorphous silica and largely crystalline hafnia", "design": {"dopant": "Gd", "codopant": "Li", "share": 25}, "added_cations_1e14_per_cm2": {"Gd": 5.44, "Li": 1.81}, "method": "Learned potentials made this structure. NEP89 quenched the two films, and PET-MAD relaxed them, and then, with every mass set to 25 u, melted the middle of the stack at 5000 K, held it at 3200 K for 4.5 ps, cooled it to 1400 K in 9 ps and then to 100 K, and relaxed it. r²SCAN in VASP at 420 eV (PAW, Γ point, dipole correction) then relaxed it for up to 12 steps, towards 0.12 eV/Å. Atoms tagged 0 stayed where the potentials put them, and those tagged 2 moved as one body. A threshold shift is the vacuum step of a blank, which is the same stack with a layer of HfO₂, less this stack's. The learned potential is poor for open 4f shells, so it melted Y in place of Gd, and only the DFT relaxation tells the two apart. There Gd is trivalent, with its 4f electrons held in the core, so their levels are left out of the gap. Our DFT code has no PAW file of Eu, Gd or Yb with 4f in the core, so VASP calculated these cells. The undoped ones are our DFT code's.", "check_against_measurements": "This method missed its check: for six elements, differences between mean shifts were 0.32 V off, where 0.25 was allowed and predicting no change gives 0.44. That supports a large change's direction, and not its size. The other quantities are unchecked. Measured with Gd alone, in other stacks: about −0.35 V from a cap of unknown dose, though +0.11 V without the gate's silicon overlayer (Caraveo-Frescas et al., Applied Physics Letters, 2012). No measured shift was compared for Li.", "limits": "There is no silicon channel, gate metal or fixed charge, and the layer was put at the interface by hand. The potentials have no explicit long-range electrostatics. PET-MAD's energies favour large dipoles more than r²SCAN's do, so it probably exaggerates differences between layers. The slab's free faces can set its gap. The melt's height is fixed by an assumed volume for each oxide, which the added thickness mostly repeats.", "note": "This is one small glass. Its step scatters from glass to glass by 0.6 to 1.2 V, depending on the layer, so only the mean of many is a prediction. A state's shares are of its weight inside VASP's PAW spheres, and another division would give other shares.", "zero_of_the_shifts": "The blank only adds HfO₂ to HfO₂, which should shift nothing, yet its vacuum step lies 0.26 ± 0.05 V from that of the stack with no layer, for an unknown cause. So the zero of these shifts is unsure by about that much, and those from the blank were mostly more negative than the measured ones.", "threshold_shift_of_all_cells_V": {"mean": -0.629, "standard_error": 0.085, "cells": 126, "mean_from_the_stack_with_no_layer": -0.366}, "r2SCAN": {"vacuum_step_hafnia_less_silica_eV": -1.592, "slab_gap_eV": 3.972, "highest_filled_state_shares": {"Si": 0.0, "O": 0.92, "Hf": 0.02, "Gd": 0.05, "Li": 0.0}, "lowest_empty_state_shares": {"Si": 0.0, "O": 0.15, "Hf": 0.85, "Gd": 0.0, "Li": 0.0}, "threshold_shift_V": 0.631, "largest_force_left_eV_per_angstrom": 0.077, "dopants": {"Gd": {"effective_coordination_number": 5.16, "oxygen_bond_angstrom": 2.274, "share_of_its_oxygens_on_Si": 0.61, "share_of_its_oxygens_on_Hf": 0.43}, "Li": {"effective_coordination_number": 2.26, "oxygen_bond_angstrom": 1.92, "share_of_its_oxygens_on_Si": 1.0, "share_of_its_oxygens_on_Hf": 0.0}}, "Si_O_Si_bridges": 40, "oxygens_on_one_Si": 16, "O_O_bonds": 0}, "structure_from_the_learned_potentials": {"cell_angstrom": [10.5, 10.5, 29.0], "elements": "Si O Si O O Si Si O Si O O O O Si O Si O O O O Si O Si O O Si Si Si O O O O Si O O Si O O O Si O O O Si O Si O O O O O O O Si Si O O O O O O O Si Si Si O Si O O Si O O Hf Hf Hf Hf Hf O O O Hf Hf O Hf Hf O O O O O O Hf O O O O O O Hf Hf O Hf O O O O O O Hf O O O Hf O Hf O Hf Hf O O O O O Hf O Hf O O O O O Hf Hf O Hf Hf O O O O O O O O Gd Gd Gd O O Gd O Li O O O Gd O Li O O Gd O", "tags": "111100101001000000000101111000010101001010100010101100110001111111110011222122222111221121121212111112121112121222121121221212121221122121112122111111111111111111", "positions_angstrom": [[7.479, 4.888, 9.24], [3.202, 1.074, 12.298], [10.12, 9.998, 12.332], [0.548, 9.395, 13.543], [0.617, 8.298, 5.905], [5.634, 7.336, 8.586], [6.136, 4.34, 11.946], [6.863, 6.361, 9.035], [1.372, 6.384, 16.115], [8.092, 10.269, 7.981], [0.619, 5.64, 6.041], [4.865, 7.822, 9.919], [3.835, 1.949, 5.415], [0.667, 4.243, 6.871], [4.625, 6.351, 7.76], [8.202, 0.136, 6.387], [4.425, 3.103, 7.656], [7.179, 9.641, 5.575], [0.771, 4.534, 8.469], [8.822, 2.155, 8.615], [4.677, 1.736, 8.495], [6.688, 4.101, 10.422], [8.435, 2.931, 7.249], [2.374, 8.744, 9.955], [6.44, 5.856, 12.495], [3.205, 4.882, 11.077], [2.794, 1.84, 10.925], [1.352, 7.004, 6.501], [7.817, 1.752, 6.264], [5.42, 7.312, 5.413], [9.778, 3.491, 6.549], [1.685, 0.925, 10.101], [3.579, 0.453, 6.058], [6.768, 3.197, 12.945], [2.006, 3.444, 6.438], [3.536, 7.982, 10.866], [9.753, 10.49, 5.906], [1.272, 7.04, 8.134], [3.595, 9.964, 14.431], [5.799, 8.831, 5.98], [3.928, 9.039, 11.995], [2.869, 7.014, 5.952], [9.886, 1.093, 12.496], [7.788, 0.97, 9.03], [6.238, 1.427, 8.819], [0.658, 9.84, 6.403], [8.944, 5.169, 9.862], [2.009, 0.063, 5.848], [0.725, 6.028, 10.593], [0.725, 9.852, 8.012], [7.883, 0.586, 10.553], [5.551, 5.058, 14.844], [3.978, 0.544, 7.636], [3.627, 3.347, 6.26], [9.814, 5.481, 11.224], [0.048, 9.573, 10.779], [5.976, 8.555, 7.573], [4.214, 4.76, 5.662], [7.401, 4.099, 7.772], [3.206, 6.504, 11.582], [9.265, 6.549, 12.288], [4.069, 1.921, 9.965], [6.245, 6.316, 14.137], [1.444, 5.796, 9.175], [4.094, 10.334, 12.944], [4.526, 4.252, 11.745], [1.206, 9.877, 9.655], [9.952, 4.151, 12.151], [4.566, 9.791, 5.497], [4.319, 6.324, 6.157], [5.65, 0.21, 13.187], [2.949, 5.248, 9.506], [6.822, 4.414, 22.055], [9.41, 2.661, 23.153], [4.159, 9.663, 23.146], [2.293, 4.456, 18.066], [9.412, 9.66, 23.151], [8.263, 0.914, 23.579], [5.413, 6.162, 21.57], [2.691, 6.163, 21.766], [1.576, 4.414, 22.057], [5.343, 6.255, 19.478], [4.191, 8.025, 19.776], [10.117, 2.403, 19.378], [9.409, 6.16, 23.153], [5.453, 4.416, 23.53], [9.426, 8.065, 19.229], [4.24, 0.738, 19.162], [0.203, 7.916, 23.519], [2.255, 7.757, 16.105], [7.837, 6.527, 14.502], [1.576, 7.914, 22.05], [1.741, 9.701, 18.048], [8.261, 4.414, 23.581], [6.173, 3.102, 17.585], [0.202, 4.409, 23.527], [8.12, 4.035, 15.81], [1.04, 2.751, 18.042], [2.887, 7.929, 18.236], [2.527, 1.248, 18.232], [8.605, 9.371, 12.758], [6.825, 7.909, 22.051], [5.584, 7.756, 14.281], [2.689, 2.666, 21.77], [3.687, 5.945, 18.369], [0.088, 6.502, 15.148], [9.449, 0.452, 19.002], [0.164, 2.656, 21.571], [5.453, 2.529, 19.38], [7.943, 6.16, 21.759], [6.698, 7.828, 19.838], [5.41, 2.672, 21.57], [6.826, 0.914, 22.052], [2.688, 9.664, 21.758], [0.278, 9.573, 19.499], [5.452, 0.915, 23.518], [8.39, 0.463, 17.076], [5.489, 9.663, 19.358], [8.263, 7.906, 23.579], [1.374, 4.705, 19.856], [7.938, 2.665, 21.765], [3.012, 7.917, 23.576], [6.591, 0.983, 19.982], [4.159, 2.665, 23.156], [1.428, 7.82, 19.91], [1.573, 0.913, 22.052], [8.729, 2.415, 17.837], [3.012, 0.912, 23.577], [2.066, 4.926, 16.077], [0.161, 9.665, 21.566], [5.453, 7.914, 23.522], [7.798, 7.715, 17.97], [7.888, 4.333, 17.827], [3.012, 4.417, 23.587], [4.161, 6.164, 23.156], [10.353, 6.133, 19.416], [5.412, 9.659, 21.563], [7.067, 0.922, 15.607], [1.268, 0.953, 19.954], [6.344, 4.397, 19.883], [0.168, 6.159, 21.573], [3.604, 3.081, 18.641], [0.203, 0.909, 23.525], [7.935, 9.661, 21.769], [5.588, 9.478, 15.497], [7.592, 1.004, 12.547], [6.227, 3.105, 15.331], [2.647, 1.149, 16.349], [4.519, 9.002, 17.486], [9.241, 8.326, 14.645], [9.044, 6.082, 17.756], [0.087, 2.54, 11.584], [2.265, 3.404, 11.233], [9.925, 10.099, 16.136], [6.528, 6.123, 17.858], [9.258, 4.998, 14.116], [7.713, 8.584, 16.167], [7.768, 7.607, 12.043], [7.103, 9.779, 18.148], [9.266, 4.305, 19.49], [1.672, 9.94, 15.482], [1.128, 6.387, 17.802]]}, "structure_after_r2SCAN": {"cell_angstrom": [10.5, 10.5, 29.0], "elements": "Si O Si O O Si Si O Si O O O O Si O Si O O O O Si O Si O O Si Si Si O O O O Si O O Si O O O Si O O O Si O Si O O O O O O O Si Si O O O O O O O Si Si Si O Si O O Si O O Hf Hf Hf Hf Hf O O O Hf Hf O Hf Hf O O O O O O Hf O O O O O O Hf Hf O Hf O O O O O O Hf O O O Hf O Hf O Hf Hf O O O O O Hf O Hf O O O O O Hf Hf O Hf Hf O O O O O O O O Gd Gd Gd O O Gd O Li O O O Gd O Li O O Gd O", "tags": "111100101001000000000101111000010101001010100010101100110001111111110011222122222111221121121212111112121112121222121121221212121221122121112122111111111111111111", "positions_angstrom": [[7.494, 4.9, 9.2], [3.095, 1.163, 12.257], [10.071, 10.067, 12.193], [0.514, 9.423, 13.361], [0.617, 8.298, 5.905], [5.634, 7.336, 8.586], [6.116, 4.458, 11.842], [6.863, 6.361, 9.035], [1.287, 6.467, 15.836], [8.092, 10.269, 7.981], [0.619, 5.64, 6.041], [4.857, 7.84, 9.903], [3.835, 1.949, 5.415], [0.667, 4.243, 6.871], [4.625, 6.351, 7.76], [8.202, 0.136, 6.387], [4.425, 3.103, 7.656], [7.179, 9.641, 5.575], [0.771, 4.534, 8.469], [8.822, 2.155, 8.615], [4.677, 1.736, 8.495], [6.703, 4.11, 10.367], [8.435, 2.931, 7.249], [2.354, 8.77, 9.905], [6.361, 6.018, 12.278], [3.186, 4.931, 11.046], [2.744, 1.908, 10.863], [1.352, 7.004, 6.501], [7.817, 1.752, 6.264], [5.42, 7.312, 5.413], [9.778, 3.491, 6.549], [1.658, 0.977, 10.034], [3.579, 0.453, 6.058], [6.806, 3.396, 12.886], [2.006, 3.444, 6.438], [3.513, 8.021, 10.822], [9.753, 10.49, 5.906], [1.272, 7.04, 8.134], [3.543, 10.055, 14.313], [5.799, 8.831, 5.98], [3.882, 9.133, 11.897], [2.869, 7.014, 5.952], [9.895, 1.16, 12.42], [7.788, 0.97, 9.03], [6.238, 1.427, 8.819], [0.658, 9.84, 6.403], [8.974, 5.207, 9.753], [2.009, 0.063, 5.848], [0.735, 6.05, 10.58], [0.725, 9.852, 8.012], [7.877, 0.612, 10.557], [5.351, 5.23, 14.565], [3.978, 0.544, 7.636], [3.627, 3.347, 6.26], [9.791, 5.521, 11.138], [-0.0, 9.626, 10.666], [5.976, 8.555, 7.573], [4.214, 4.76, 5.662], [7.401, 4.099, 7.772], [3.18, 6.549, 11.552], [9.175, 6.596, 12.157], [4.055, 1.943, 9.955], [6.127, 6.474, 13.918], [1.445, 5.801, 9.161], [4.025, 10.43, 12.83], [4.511, 4.28, 11.679], [1.204, 9.913, 9.607], [9.89, 4.173, 12.033], [4.566, 9.791, 5.497], [4.319, 6.324, 6.157], [5.562, 0.37, 13.042], [2.961, 5.285, 9.47], [6.623, 4.595, 21.721], [9.21, 2.842, 22.819], [3.96, 9.844, 22.812], [2.132, 4.6, 17.804], [9.212, 9.841, 22.817], [8.063, 1.095, 23.245], [5.214, 6.343, 21.236], [2.492, 6.344, 21.432], [1.376, 4.595, 21.723], [5.165, 6.436, 19.165], [4.016, 8.188, 19.494], [9.946, 2.586, 19.072], [9.21, 6.34, 22.818], [5.254, 4.598, 23.196], [9.275, 8.238, 18.902], [4.061, 0.909, 18.874], [0.004, 8.097, 23.185], [2.114, 7.867, 15.874], [7.707, 6.592, 14.346], [1.377, 8.095, 21.715], [1.598, 9.882, 17.763], [8.062, 4.595, 23.247], [5.967, 3.231, 17.35], [0.003, 4.59, 23.193], [7.84, 4.163, 15.638], [0.868, 2.926, 17.744], [2.706, 8.079, 17.978], [2.357, 1.43, 17.956], [8.558, 9.443, 12.597], [6.626, 8.09, 21.717], [5.522, 7.934, 14.06], [2.489, 2.847, 21.435], [3.494, 6.105, 18.129], [-0.006, 6.495, 14.892], [9.256, 0.621, 18.735], [-0.035, 2.837, 21.237], [5.242, 2.678, 19.111], [7.744, 6.341, 21.425], [6.52, 8.026, 19.531], [5.211, 2.853, 21.236], [6.627, 1.095, 21.717], [2.489, 9.845, 21.424], [0.101, 9.755, 19.169], [5.253, 1.096, 23.184], [8.264, 0.638, 16.813], [5.293, 9.833, 19.043], [8.063, 8.088, 23.245], [1.18, 4.862, 19.572], [7.739, 2.846, 21.43], [2.813, 8.098, 23.242], [6.405, 1.141, 19.666], [3.96, 2.846, 22.822], [1.244, 8.001, 19.589], [1.374, 1.094, 21.718], [8.563, 2.59, 17.569], [2.813, 1.093, 23.243], [2.042, 5.043, 15.826], [-0.038, 9.846, 21.232], [5.254, 8.095, 23.188], [7.64, 7.873, 17.706], [7.665, 4.484, 17.609], [2.813, 4.598, 23.252], [3.962, 6.345, 22.821], [10.171, 6.281, 19.105], [5.212, 9.84, 21.229], [7.039, 1.106, 15.284], [1.073, 1.127, 19.641], [6.178, 4.578, 19.569], [-0.031, 6.34, 21.238], [3.411, 3.242, 18.419], [0.003, 1.09, 23.191], [7.736, 9.842, 21.435], [5.547, 9.643, 15.337], [7.572, 1.138, 12.571], [5.927, 3.24, 15.109], [2.536, 1.382, 16.086], [4.308, 9.168, 17.242], [9.185, 8.326, 14.418], [8.836, 6.222, 17.502], [0.068, 2.591, 11.452], [2.231, 3.471, 11.178], [9.81, 10.296, 15.937], [6.336, 6.315, 17.56], [9.081, 4.973, 13.968], [7.671, 8.716, 15.932], [7.725, 7.712, 11.744], [6.84, 9.967, 17.756], [9.094, 4.465, 19.216], [1.572, 10.092, 15.268], [0.942, 6.465, 17.506]]}, "run_times": ["melt and quench of 2 cells with the learned potential PET-MAD, 64 runs (162 atoms): 2,185 to 7,418 s each on 4 vCPUs (AMD EPYC, Intel Xeon).", "r²SCAN relaxation in VASP, 126 runs (162 atoms): 1,263 to 5,955 s each on 16 vCPUs (AMD EPYC, Intel Xeon).", "HSE06 single point in VASP, 4 runs (162 atoms): 1,555 to 2,656 s each on 16 vCPUs (AMD EPYC)."]}